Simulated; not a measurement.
{"formula": "RbK4CuAs2", "space_group": "P6_3/mmc", "property": "relaxed structure and formation energy", "method": {"name": "r²SCAN+rVV10", "program": "dft"}, "notes": ["A learned potential took the relaxation's first steps, and DFT finished it. No distortion of lower symmetry was looked for, except any that an order of spins or orbitals brings, so the crystal may be unstable against one.", "The hull is built from a list of measured and predicted phases of these elements, in the same method. Most of those were relaxed by a learned potential and then loosely by DFT, which in a few left the potential's cell as it was.", "In our tests the cohesive energies of 22 transition metals missed by 0.4 eV per atom on average, and a compound carries its elements' errors in proportion.", "A label such as K1 counts that element's sites, in the structure's order.", "The formation energy is relative to bcc Rb, bcc K, fcc Cu and grey As.", "Our list of phases has no other structure of this formula, so none was compared."], "caution": "Some of these results are doubtful; see the notes after them.", "structure": {"cell": {"a": 5.736, "c": 18.634}, "sites": [["Rb", "2c", "1/3", "2/3", 0.25], ["K", "4e", 0, 0, 0.145], ["K", "4f", "1/3", "2/3", 0.0494], ["Cu", "2d", "1/3", "2/3", 0.75], ["As", "4f", "1/3", "2/3", 0.6262]], "relaxed_in": "r²SCAN+rVV10", "before_relaxation": {"source": "a calculated one, made by putting other elements into a structure from the Materials Project or the Crystallography Open Database and relaxing it with the learned potential PET-OMat", "space_group": "P6_3/mmc", "cell": {"a": 5.838, "c": 19.062}, "sites": [["Rb", "2c", "1/3", "2/3", 0.25], ["K", "4e", 0, 0, 0.1429], ["K", "4f", "1/3", "2/3", 0.0482], ["Cu", "2d", "1/3", "2/3", 0.75], ["As", "4f", "1/3", "2/3", 0.6265]]}}, "values": {"formation_energy_eV_per_atom": -0.458, "energy_above_hull_meV_per_atom": 1, "cohesive_energy_eV_per_atom": 2.3, "band_gap_eV": 0.63, "gap_is_direct": false, "least_direct_gap_eV": 0.68, "density_g_per_cm3": 2.85, "volume_Å3_per_atom": 33.18, "magnetic_order": "none", "dimensions_of_bonding": 3, "is_polar": false, "nearest_neighbours_Å": {"Cu–As": 2.31, "K–As": 3.27, "Rb–Cu": 3.31}, "neighbours": {"Rb": "3 Cu at 3.31 Å and 8 K (2 at 3.74 and 6 at 3.85 Å)", "K1": "3 As at 3.33 Å, 3 K at 3.76 Å, 3 Cu at 3.85 Å and 3 Rb at 3.85 Å", "K2": "4 As (1 at 3.27 and 3 at 3.61 Å) and 1 Rb at 3.74 Å [KAs₄ tetrahedron, uneven bonds, angles 105 to 113°]", "Cu": "2 As at 2.31 Å (180° apart) and 3 Rb at 3.31 Å", "As": "1 Cu at 2.31 Å and 7 K (1 at 3.27, 3 at 3.33 and 3 at 3.61 Å) [distorted AsCuK₇ cube]"}, "lowest_mixture_of_other_formulas": [{"formula": "K5CuAs2", "space_group": "R-3m", "share_of_atoms": 0.667, "formation_energy_eV_per_atom": -0.461, "structure_is_by_analogy": true}, {"formula": "Rb3K2CuAs2", "space_group": "R-3m", "share_of_atoms": 0.333, "formation_energy_eV_per_atom": -0.455, "structure_is_by_analogy": true}], "energy_above_that_mixture_meV_per_atom": 1}, "notes_on_the_results": {"notes": ["With a gap as narrow as this crystal's, r²SCAN+rVV10 can put the wrong valley lowest, as it does in Ge.", "No moments survive from a start with parallel spins.", "The band gap is indirect, from M to Γ. The least direct gap lies at Γ.", "At its size, the gap in r²SCAN+rVV10 is typically 20 to 40% too narrow, by our tests, and can be under half the real one."], "on_the_method": {"known_error": "On compounds with a large volume per atom in our tests, it missed measured formation enthalpies by 0.06 eV per atom and volumes by 1.7% on average. Its competing phases and elements may have used any of our builds. Put on one zero, their energies agreed within 0.13 meV per atom in nine of ten, but about one magnetic run in fifty ended in another state."}}, "run_times": {"relaxation_and_ground_state": ["The learned potential PET-MAD, first guess at the structure, which DFT may not use (16 atoms): 10 s on 4 vCPUs (AMD EPYC).", "r²SCAN+rVV10 single point, 3 runs (16 atoms): from 27 s (96 k-points) to 37 s (98 k-points) on 4 vCPUs (Intel Xeon), summing to 96 s.", "r²SCAN+rVV10 relaxation (16 atoms, 50 k-points, 5 steps): 18 s on 16 vCPUs (Intel Xeon).", "r²SCAN+rVV10 single point with band energies (16 atoms, 72 k-points, bands at 47 k-points): 11 s on 16 vCPUs (AMD EPYC).", "r²SCAN+rVV10 single point with band energies (16 atoms, 72 k-points, bands at 8 k-points): 39 s on 4 vCPUs (Intel Xeon).", "Together these used 17 vCPU-minutes."]}}